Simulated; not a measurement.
{"formula": "Li3NbO4", "space_group": "C2/m", "property": "band gap under pressure", "method": {"name": "r²SCAN, from cells of slightly less and more volume with the shape and atoms relaxed, at 0 K", "program": "dft", "known_error": "In our tests of r²SCAN on nine mostly stiff crystals without moments, the gap's dE/d ln V was on average 1.0 eV from the measured one and its dE/dP 7 meV per GPa, though a soft crystal's error per GPa can be many times that."}, "notes": ["The remaining notes are on the crystal's structure and ground state.", "The gap in r²SCAN is typically 20 to 30% too narrow, by our tests."], "values": {"gap_slope_with_pressure_meV_per_GPa": -21.6, "gap_slope_with_log_volume_eV": 2.02, "least_direct_gap_slope_with_log_volume_eV": 1.9, "hydrostatic_bulk_modulus_GPa": 93.6}, "structure": {"cell": {"a": 9.81, "b": 3.047, "c": 5.094, "beta": 102.53}, "sites": [["Li", "2a", 0, 0, 0], ["Li", "4i", 0.2489, 0, 0.7881], ["Nb", "2d", 0, 0.5, 0.5], ["O", "4i", 0.1124, 0, 0.3901], ["O", "4i", 0.3801, 0, 0.145]], "relaxed_in": "r²SCAN", "starting_structure": "a calculated one from the Open Quantum Materials Database"}, "ground_state": {"method": "r²SCAN", "program": "dft", "energy_above_hull_meV_per_atom": 62, "band_gap_eV": 2.86, "magnetic_order": "none"}, "notes_on_the_results": {"notes": ["With 2% less and more volume (steps of 0.02 in ln V), and the shape and atoms relaxed, the pressure changes by +1.97 and −1.77 GPa, which is a bulk modulus of 93.6 GPa. Each 1% of volume changes a by 0.52%, b by 0.23% and c by 0.33%, and the angles too.", "The r²SCAN gap changes by −40 meV when squeezed and by +41 meV when stretched, so dE/d ln V is 2.02 eV and dE/dP is −21.6 meV per GPa.", "The least direct gap changes by −37 meV when squeezed and by +39 meV when stretched, so its dE/d ln V is 1.90 eV and its dE/dP is −20.3 meV per GPa.", "The remaining notes are on the crystal's structure and ground state.", "The crystal lies 62 meV per atom above another structure of this formula, a measured one (COD 2009724) in space group I-43m."]}, "run_times": {"this_property": ["r²SCAN relaxation in a fixed cell, 7 runs (8 atoms, 560 k-points): from 5 s (1 step) to 13 s (5 steps) on 16 vCPUs (AMD EPYC), summing to 63 s.", "r²SCAN single point with band energies, 3 runs (8 atoms, 128 k-points, bands at 98 k-points): 8 to 9 s each on 4 vCPUs (AMD EPYC), summing to 26 s.", "Together these used 19 vCPU-minutes."]}}